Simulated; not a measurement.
{"series": "Scattering at the faces of ZrSi (CrB type), flat and bare", "what_changes": "the face", "about": "These values are gathered from the members' own records, and the series may have further members that aren't given here. A pair of members is compared in the methods that have both. The methods disagree on it if two put it in opposite orders, each by more than any stated margin, and it's otherwise too close to tell if one is within that margin. Signs are counted likewise. A percentage is null where the mean size is within the margin. Agreement between methods doesn't show that they're right.", "quantities": [{"quantity": "drift_lost", "methods_and_checks": ["Plane-wave PAW DFT in the DFT code gave the probabilities with which the face reflects each Bloch state at the Fermi level of a half-infinite crystal into each other one. Boltzmann's equation then gave what that costs a current along the face, with the crystal's own band velocities and one mean free path for all states. Nothing is fitted. Each face is flat, and was relaxed in r²SCAN in its smallest repeat. All methods share those structures. Faces and their endings were chosen by their geometry, and not by their energies. drift_lost is 0 for a face that keeps every electron's velocity along it, and 1 for a diffuse one, and it passes 1 where electrons are turned back. One minus it is the specularity that gives a thick film the same resistivity under Fuchs' boundary condition on this crystal's own Fermi surface. That isn't the one that the free-electron formula would fit, nor the share that keeps its wavevector. The added resistivity times the thickness is for one such face on a film that is much thicker than the mean free path, and doesn't depend on that path. Both are means over the current's directions in the face, unless one is named. A point defect's cross-section is the rise in drift_lost over the flat bare face's, times the area for each defect. The atoms are frozen. Left out are roughness on scales beyond the cell, any conduction by surface states or by a covering layer itself, collisions while an electron lingers at the face, and a thin film's own quantised bands. This method missed its lab check. The main method differed from 14 measured rises in resistivity of thin single-crystal films, of 6 elemental metals, by a factor of 1.8 on average (all too low), with a guessed roughness or cover and the other face diffuse. In the one magnet it was over fourfold too low. It differed from 12 measured effects of covering or roughening a face by a factor of 2.0 on average, and on differences between one metal's covers did hardly better than predicting none. Nearly all of those measurements are from one laboratory. No compound has a firm check. Earlier calculations of scattering at faces missed too. For adsorbates in eight small cells, a cutoff of 570 eV, a thicker slab and a denser self-consistent mesh each moved drift_lost by at most 1.5%, four times the summed k-points by at most 3% (but one bare face's by 7%), and a deeper and finer relaxation by at most 6%. Cells 1.5 times as wide moved it by at most 3% for four rough faces and by +13% for an oxidised one, and raised four lone adsorbates' cross-sections by 0 to 23%. A smearing of 0.2 eV can itself change a face's reflections. Quantum wave packets, in tight-binding models fitted to DFT, were run on wide unrelaxed films 4 to 10 nm thick, with a lifetime of 15 fs. Their rise over the bulk's resistivity was the following multiple of this model's for the same finite film: 1.07 to 1.4 for rough Cu(111) and Cu(100), 1.4 to 1.6 for rough Rh(111), 1.6 to 2.4 for rough Mo(100), 0.8 to 0.9 for flat Cu(111), 1.2 to 1.3 for flat Rh(111), and 1.6 to 1.9 for flat Mo(100). On flat Cu(100) they gave a rise of 2 to 4%, where this model gives under 0.5%."], "members": [{"member": "ZrSi(010), ending in Zr that lies 0.67 Å above the next layer, of Si", "note": "Its values are averaged over the thermal window at 300 K, and aren't the Fermi level's alone. With one lifetime in place of one path, its drift_lost in r²SCAN is 0.06.", "r²SCAN": 0.055, "PBEsol": 0.064, "LAK": 0.05}, {"member": "ZrSi(001)", "r²SCAN": 0.338, "PBEsol": 0.336, "LAK": 0.339}], "agreement": {"margin": 0.02, "all methods": {"on_each_member's_sign": {"agree": 2, "disagree": 0}, "on_each_pair's_order": {"agree": 1, "disagree": 0}}, "PBEsol against r²SCAN": {"on_each_member's_sign": {"agree": 2, "disagree": 0}, "on_each_pair's_order": {"agree": 1, "disagree": 0}, "mean_difference": 0.0035, "mean_absolute_difference_as_percent_of_the_mean_size": 2.8, "mean_absolute_difference_in_changes_between_members_as_percent_of_their_mean_size": 3.9}, "LAK against r²SCAN": {"on_each_member's_sign": {"agree": 2, "disagree": 0}, "on_each_pair's_order": {"agree": 1, "disagree": 0}, "mean_difference": -0.002, "mean_absolute_difference_as_percent_of_the_mean_size": 1.5, "mean_absolute_difference_in_changes_between_members_as_percent_of_their_mean_size": 2.1}}}, {"quantity": "one face's added resistivity times the film's thickness, in µΩ cm nm", "methods_and_checks": ["Plane-wave PAW DFT in the DFT code gave the probabilities with which the face reflects each Bloch state at the Fermi level of a half-infinite crystal into each other one. Boltzmann's equation then gave what that costs a current along the face, with the crystal's own band velocities and one mean free path for all states. Nothing is fitted. Each face is flat, and was relaxed in r²SCAN in its smallest repeat. All methods share those structures. Faces and their endings were chosen by their geometry, and not by their energies. drift_lost is 0 for a face that keeps every electron's velocity along it, and 1 for a diffuse one, and it passes 1 where electrons are turned back. One minus it is the specularity that gives a thick film the same resistivity under Fuchs' boundary condition on this crystal's own Fermi surface. That isn't the one that the free-electron formula would fit, nor the share that keeps its wavevector. The added resistivity times the thickness is for one such face on a film that is much thicker than the mean free path, and doesn't depend on that path. Both are means over the current's directions in the face, unless one is named. A point defect's cross-section is the rise in drift_lost over the flat bare face's, times the area for each defect. The atoms are frozen. Left out are roughness on scales beyond the cell, any conduction by surface states or by a covering layer itself, collisions while an electron lingers at the face, and a thin film's own quantised bands. This method missed its lab check. The main method differed from 14 measured rises in resistivity of thin single-crystal films, of 6 elemental metals, by a factor of 1.8 on average (all too low), with a guessed roughness or cover and the other face diffuse. In the one magnet it was over fourfold too low. It differed from 12 measured effects of covering or roughening a face by a factor of 2.0 on average, and on differences between one metal's covers did hardly better than predicting none. Nearly all of those measurements are from one laboratory. No compound has a firm check. Earlier calculations of scattering at faces missed too. For adsorbates in eight small cells, a cutoff of 570 eV, a thicker slab and a denser self-consistent mesh each moved drift_lost by at most 1.5%, four times the summed k-points by at most 3% (but one bare face's by 7%), and a deeper and finer relaxation by at most 6%. Cells 1.5 times as wide moved it by at most 3% for four rough faces and by +13% for an oxidised one, and raised four lone adsorbates' cross-sections by 0 to 23%. A smearing of 0.2 eV can itself change a face's reflections. Quantum wave packets, in tight-binding models fitted to DFT, were run on wide unrelaxed films 4 to 10 nm thick, with a lifetime of 15 fs. Their rise over the bulk's resistivity was the following multiple of this model's for the same finite film: 1.07 to 1.4 for rough Cu(111) and Cu(100), 1.4 to 1.6 for rough Rh(111), 1.6 to 2.4 for rough Mo(100), 0.8 to 0.9 for flat Cu(111), 1.2 to 1.3 for flat Rh(111), and 1.6 to 1.9 for flat Mo(100). On flat Cu(100) they gave a rise of 2 to 4%, where this model gives under 0.5%."], "members": [{"member": "ZrSi(010), ending in Zr that lies 0.67 Å above the next layer, of Si", "note": "Its values are averaged over the thermal window at 300 K, and aren't the Fermi level's alone. With one lifetime in place of one path, its drift_lost in r²SCAN is 0.06.", "r²SCAN": 1.92, "PBEsol": 2.28, "LAK": 1.76}, {"member": "ZrSi(001)", "r²SCAN": 17.11, "PBEsol": 17.04, "LAK": 17.21}], "agreement": {"margin": 0.3, "all methods": {"on_each_member's_sign": {"agree": 2, "disagree": 0}, "on_each_pair's_order": {"agree": 1, "disagree": 0}}, "PBEsol against r²SCAN": {"on_each_member's_sign": {"agree": 2, "disagree": 0}, "on_each_pair's_order": {"agree": 1, "disagree": 0}, "mean_difference": 0.145, "mean_absolute_difference_as_percent_of_the_mean_size": 2.3, "mean_absolute_difference_in_changes_between_members_as_percent_of_their_mean_size": 2.8}, "LAK against r²SCAN": {"on_each_member's_sign": {"agree": 2, "disagree": 0}, "on_each_pair's_order": {"agree": 1, "disagree": 0}, "mean_difference": -0.03, "mean_absolute_difference_as_percent_of_the_mean_size": 1.4, "mean_absolute_difference_in_changes_between_members_as_percent_of_their_mean_size": 1.7}}}]}